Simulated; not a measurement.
{"formula": "ScRhP", "space_group": "P2_1/m", "property": "plasma frequency and Fermi velocity", "method": {"name": "r²SCAN", "program": "The DFT code and BoltzTraP2 26.3.1", "known_error": "In our tests on 28 metals, its plasma frequencies missed the measured ones by 13% in the median and were mostly too high, most of all in the magnets Fe and FeSn, at 1.7 and 2.6 times the measured."}, "notes": ["BoltzTraP2 interpolated the bands from 1526 irreducible k-points. The sums over the Fermi surface are at 300 K, without spin–orbit coupling. The plasma frequency is Drude's, unscreened. All electrons are taken to have one mean free path λ, which isn't calculated. Correlations that make electrons heavier are left out."], "caution": "The crystal's structure or ground state is in some doubt; see the notes after the results.", "structure": {"cell": {"a": 6.497, "b": 3.74, "c": 11.189, "beta": 90.93}, "sites": [["Sc", "2e", 0.0245, 0.25, 0.2088], ["Sc", "2e", 0.5338, 0.25, 0.1176], ["Sc", "2e", 0.6515, 0.25, 0.4209], ["Rh", "2e", 0.0087, 0.25, 0.5936], ["Rh", "2e", 0.1544, 0.25, 0.9584], ["Rh", "2e", 0.6388, 0.25, 0.7056], ["P", "2e", 0.2329, 0.25, 0.4173], ["P", "2e", 0.2704, 0.25, 0.7504], ["P", "2e", 0.7624, 0.25, 0.9184]], "relaxed_in": "r²SCAN", "starting_structure": "a calculated one from the Alexandria database"}, "values": {"plasma_frequency_eV": 2.77, "rms_fermi_velocity_1e5_m_per_s": 2.92, "resistivity_times_mean_free_path_1e-16_ohm_m2": 20.0, "lowest_plasma_frequency_eV": 1.5, "highest_plasma_frequency_eV": 4.23, "resistivity_times_mean_free_path_along_best_axis_1e-16_ohm_m2": 9.16, "resistivity_times_mean_free_path_along_worst_axis_1e-16_ohm_m2": 56.7}, "ground_state": {"method": "r²SCAN", "program": "dft", "energy_above_hull_meV_per_atom": 8, "magnetic_order": "none"}, "notes_on_the_results": {"notes": ["The plasma frequency is 4.23 eV along b, 1.68 at 2° from a and 1.50 at 2° from the normal to the ab plane, with a root mean square of 2.77. On their own k-mesh, these sums have 0.52 states per eV and atom at the Fermi level.", "The resistivity times λ is 9.16 × 10⁻¹⁶ Ω m² along b, 43.2 at 2° from a and 56.7 at 2° from the normal to the ab plane, with a harmonic mean of 20.0.", "The remaining notes are on the crystal's structure and ground state.", "The crystal lies 8 meV per atom above another structure of this formula, one built by analogy with a form of ScCoP, in space group Pnma."]}, "run_times": {"this_property": ["r²SCAN single point with band energies, 8 runs (18 atoms, 162 k-points): from 9 s (bands at 80 k-points) to 78 s (bands at 763 k-points) on 16 vCPUs, summing to 4.6 min.", "BoltzTraP2, band interpolation and Boltzmann transport, 4 runs (18 atoms, 9 bands): from 4 s (80 irreducible k-points) to 12 s (1,526 irreducible k-points) on 4 vCPUs, summing to 24 s.", "Together these used 75 vCPU-minutes."]}}